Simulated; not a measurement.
{"formula": "Nb6Co16Si7", "space_group": "Fm-3m", "property": "altermagnetism and spin splitting", "method": {"name": "r²SCAN", "program": "dft", "known_error": "Its classing of a given order agreed with a second analysis for all 137 antiferromagnets in our tests, so it is as sure as the calculated order and structure."}, "notes": ["The remaining notes are on the crystal's structure and ground state.", "r²SCAN can give a metal moments that are too large, or that the real one lacks, and can choose the wrong order."], "values": {"is_altermagnet": false, "largest_spin_moment_within_a_sphere_μB": 1.23, "best_other_order_less_best_altermagnet_meV_per_magnetic_atom": -49}, "structure": {"cell": {"a": 11.165}, "sites": [["Nb", "24e", 0.2952, 0, 0], ["Co", "32f", 0.1185, 0.1185, 0.1185], ["Co", "32f", 0.3289, 0.3289, 0.3289], ["Si", "4a", 0, 0, 0], ["Si", "24d", 0, 0.25, 0.25]], "relaxed_in": "r²SCAN", "starting_structure": "a calculated one from the Materials Project"}, "ground_state": {"method": "r²SCAN", "program": "dft", "energy_above_hull_meV_per_atom": 0, "magnetic_order": "antiferromagnetic"}, "notes_on_the_results": {"notes": ["In the calculated order, spins are parallel out to 2.49 Å, and opposed in all of the Co1–Co1 pairs at 2.65 Å and in none at 3.74 Å. An element's sites are numbered as they come in the structure. The real crystal's pattern can be another.", "It isn't an altermagnet, since an inversion takes one spin's atoms to the other's, which makes the two spins' bands the same at every k-point. Of the orders that were searched, the best altermagnet lies 49 meV per Co higher. That compares the best order of each sort on the structure and k-points of the search's rougher runs, and so leaves out what each gains by relaxing."]}}